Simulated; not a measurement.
{"formula": "In2TeO6", "space_group": "P4_2/mnm", "property": "band gap", "method": {"name": "HSE06, without phonons or spin–orbit coupling, but for the values that name the coupling", "program": "dft", "known_error": "In our tests on 31 oxides and halides of Zn, Cd, Ga, In, Ge, Sn or Sb, HSE06's gap was nearly always narrower than the measured one, by 0.55 eV on average."}, "notes": ["The change that spin–orbit coupling makes to the gap is from HSE06 made self-consistent with it."], "structure": {"cell": {"a": 4.806, "c": 9.63}, "sites": [["In", "4e", 0, 0, 0.3347], ["Te", "2a", 0, 0, 0], ["O", "4f", 0.2847, 0.2847, 0], ["O", "8j", 0.3136, 0.3136, 0.3483]], "relaxed_in": "r²SCAN", "starting_structure": "a calculated one from the Open Quantum Materials Database"}, "values": {"band_gap_eV": 2.45, "gap_type": "direct", "valence_top_at": "Γ", "conduction_bottom_at": "Γ", "least_direct_gap_eV": 2.45, "band_gap_with_spin_orbit_eV": 2.46, "least_direct_gap_with_spin_orbit_eV": 2.46}, "ground_state": {"method": "r²SCAN", "program": "dft", "energy_above_hull_meV_per_atom": 24, "band_gap_eV": 1.36, "band_gap_with_spin_orbit_eV": 1.36, "magnetic_order": "none"}, "notes_on_the_results": {"notes": ["The remaining notes are on the crystal's structure and ground state.", "The crystal lies 24 meV per atom above another structure of this formula, one from the Materials Project in space group P321."]}, "run_times": {"this_property": ["HSE06 single point, 2 runs (18 atoms): 8 s (16 k-points) and 15 s (64 k-points) on 16 vCPUs (AMD EPYC).", "HSE06+SOC single point (18 atoms, 16 k-points): 39 s on 16 vCPUs (AMD EPYC).", "Together these used 17 vCPU-minutes."]}}